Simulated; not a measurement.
{"formula": "MnTiS4", "space_group": "P2/m", "property": "orbital make-up of the electronic states", "method": {"name": "r²SCAN+rVV10, with Löwdin's projections of the states", "program": "our DFT code", "known_error": "In our tests on 61 crystals, our DFT code and VASP agreed within 0.05 eV on a centre and 1 point on a share nine times in ten, but another choice of orbitals often changes a share by 10 to 60% of itself, and typically moves a centre by 0.1 eV, or by 0.3 for an early metal's d and 0.7 for a metal's p."}, "notes": ["Our DFT code projects the states on free atoms' orbitals, made orthogonal by Löwdin's method, and our own script averages over energy, so counts and shares are approximate.", "A shell's centre is the mean energy of the middle 80% of its filled states, over all its element's atoms, and its marks are the means around their 10% and 90% points. Its count includes its share of the bonds, so a formally empty shell has one too.", "Energies are from the valence-band top, and states are counted down to −12 eV, or −17 for Ti 3d and S 3p. A shell may have gaps between its marks, so its centre is a mean and needn't be a level. Weight in a distant band can pull a mark far out, and the centre too.", "The shares of the highest filled and the lowest empty state are means over any states that are degenerate with them. Those within 0.3 eV can differ, since a flatter band nearby can outweigh that state.", "The rest of the states lies in shells that aren't named, such as most elements' outer s, or in no orbital, as between the atoms. Most metals' empty p shells aren't projected on, so their neighbours' counts and shares take in part of that weight.", "The remaining notes are on the crystal's structure and ground state.", "r²SCAN+rVV10 can choose the wrong magnetic order, or give one to a crystal that really has none."], "caution": "The crystal's structure or ground state is in some doubt; see the notes after the results.", "values": {"filled_shells": {"Mn 3d": {"electrons_per_atom": 5.3, "centre_eV": -3.82, "lower_mark_eV": -5.3, "upper_mark_eV": -2.1}, "Ti 3d": {"electrons_per_atom": 2.6, "centre_eV": null, "lower_mark_eV": null, "upper_mark_eV": -1.7}, "S 3p": {"electrons_per_atom": 4.5, "centre_eV": -3.22, "lower_mark_eV": -5.2, "upper_mark_eV": -1.3}}, "shares_within_0.3_eV_of_the_valence_band_top_percent": {"S 3p": 90, "Ti 3d": 6, "Mn 3d": 3, "the rest": 2}, "shares_within_0.3_eV_of_the_conduction_band_bottom_percent": {"Ti 3d": 41, "Mn 3d": 30, "S 3p": 24, "the rest": 5}, "shares_of_the_highest_filled_state_percent": {"S 3p": 99, "the rest": 1}, "shares_of_the_lowest_empty_state_percent": {"Ti 3d": 51, "Mn 3d": 32, "S 3p": 10, "the rest": 7}}, "structure": {"cell": {"a": 5.794, "b": 3.376, "c": 6.183, "beta": 107.85}, "sites": [["Mn", "1a", 0, 0, 0], ["Ti", "1e", 0.5, 0.5, 0], ["S", "2m", 0.2486, 0, 0.7627], ["S", "2n", 0.2314, 0.5, 0.2312]], "relaxed_in": "r²SCAN+rVV10", "starting_structure": "a calculated one from the Alexandria database"}, "ground_state": {"method": "r²SCAN+rVV10", "program": "our DFT code", "energy_above_hull_meV_per_atom": 32, "magnetic_order": "antiferromagnetic"}, "notes_on_the_results": {"notes": ["Part of Ti 3d lies far down, among the s bands, which pull its lower mark down to −8.6 eV, and can pull its centre too, which comes out at −3.43 eV, so neither is given as a value.", "The remaining notes are on the crystal's structure and ground state.", "Calculated moments can open a gap as narrow as this crystal's in one that is really a metal, as r²SCAN's do in TaSe₂, though a real gap may also be wider."]}, "run_times": {"this_property": ["Our DFT code, r²SCAN+rVV10 single point with density of states (12 atoms, 108 k-points, 768-point k-mesh for the density of states, spin-polarised): 38 s on 16 vCPUs (AMD EPYC)."]}}